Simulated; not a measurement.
{"formula": "YSc2S3", "space_group": "Immm", "property": "plasma frequency and Fermi velocity", "method": {"name": "r²SCAN", "program": "The DFT code and BoltzTraP2 26.3.1", "known_error": "In our tests on 28 metals, its plasma frequencies missed the measured ones by 13% in the median and were mostly too high, most of all in the magnets Fe and FeSn, at 1.7 and 2.6 times the measured."}, "notes": ["BoltzTraP2 interpolated the bands from 711 irreducible k-points. The sums over the Fermi surface are at 300 K, without spin–orbit coupling. The plasma frequency is Drude's, unscreened. All electrons are taken to have one mean free path λ, which isn't calculated. Correlations that make electrons heavier are left out."], "caution": "The crystal's structure or ground state is in some doubt; see the notes after the results.", "structure": {"cell": {"a": 3.759, "b": 5.336, "c": 11.284}, "sites": [["Y", "2a", 0, 0, 0], ["Sc", "4i", 0, 0, 0.3383], ["S", "2d", 0.5, 0, 0.5], ["S", "4j", 0.5, 0, 0.1763]], "relaxed_in": "r²SCAN", "starting_structure": "a calculated one from the Alexandria database"}, "values": {"plasma_frequency_eV": 5.94, "rms_fermi_velocity_1e5_m_per_s": 7.14, "resistivity_times_mean_free_path_1e-16_ohm_m2": 10.4, "lowest_plasma_frequency_eV": 5.31, "highest_plasma_frequency_eV": 6.45, "resistivity_times_mean_free_path_along_best_axis_1e-16_ohm_m2": 9.07, "resistivity_times_mean_free_path_along_worst_axis_1e-16_ohm_m2": 12.5}, "ground_state": {"method": "r²SCAN", "program": "dft", "energy_above_hull_meV_per_atom": 31, "magnetic_order": "none"}, "notes_on_the_results": {"notes": ["The plasma frequency is 6.45 eV along b, 6.00 along a and 5.31 along c, with a root mean square of 5.94. On their own k-mesh, these sums have 0.50 states per eV and atom at the Fermi level.", "The resistivity times λ is 9.07 × 10⁻¹⁶ Ω m² along b, 10.3 along a and 12.5 along c, with a harmonic mean of 10.4.", "The remaining notes are on the crystal's structure and ground state.", "Another structure of this formula, one from OQMD in space group P-3m1, lies 9 meV per atom below the crystal."]}, "run_times": {"this_property": ["r²SCAN single point with band energies (6 atoms, 432 k-points, bands at 110 k-points): 17 s on 4 vCPUs (Intel Xeon).", "r²SCAN single point with band energies, 4 runs (6 atoms, 432 k-points): from 7 s (bands at 320 k-points) to 19 s (bands at 711 k-points) on 16 vCPUs (Intel Xeon), summing to 48 s.", "BoltzTraP2, band interpolation and Boltzmann transport, 3 runs (6 atoms, 7 bands): from 9 s (110 irreducible k-points) to 10 s (711 irreducible k-points) on 4 vCPUs (Intel Xeon), summing to 29 s.", "Together these used 16 vCPU-minutes."]}}